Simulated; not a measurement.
{"formula": "CuAlTe2", "space_group": "I-42d", "property": "relaxed structure and ground state", "method": {"name": "r²SCAN+rVV10", "program": "dft", "spin_orbit_shift_from": {"band gap": "r²SCAN+rVV10+SOC", "formation energy": "r²SCAN+rVV10+SOC"}, "in_general": "The crystal is relaxed with density functional theory in a plane-wave PAW code, using r²SCAN+rVV10, with spin. That is r²SCAN, a meta-GGA functional, with the nonlocal rVV10 term for dispersion forces. DFT starts from a learned potential's guess (PET-MAD or PET-OMat) where that lies near the starting structure, and from the starting structure too where the guess goes far. A few collinear magnetic orders are tried wherever a moment survives, and the relaxation keeps the starting symmetry unless such an order lowers it. All this is at 0 K, for perfectly ordered crystals, without zero-point energy, spin–orbit coupling or a Hubbard U."}, "values": {"volume_Å3_per_atom": 27.02, "density_g_per_cm3": 5.31, "formation_energy_eV_per_atom": -0.398, "cohesive_energy_eV_per_atom": 3.62, "band_gap_eV": 1.7, "least_direct_gap_eV": 1.7, "formation_energy_with_spin_orbit_eV_per_atom": -0.388, "band_gap_with_spin_orbit_eV": 1.54, "magnetic_order": "none"}, "structure": {"cell": {"a": 6.014, "c": 11.955}, "sites": [["Cu", "4a", 0, 0, 0], ["Al", "4b", 0, 0, 0.5], ["Te", "8d", 0.2408, 0.25, 0.125]], "relaxed_in": "r²SCAN+rVV10", "starting_structure": "a calculated one from the Materials Project", "before_relaxation": {"space_group": "I-42d", "cell": {"a": 6.035, "c": 12.012}, "sites": [["Cu", "4a", 0, 0, 0], ["Al", "4b", 0, 0, 0.5], ["Te", "8d", 0.2416, 0.25, 0.125]]}}, "measured": ["Measured at an unlisted temperature: a = 5.976 Å and c = 11.804 Å (Hahn et al., Zeitschrift für anorganische und allgemeine Chemie 271, 153, 1953; COD 1542203). The relaxed volume is 2.6% larger. Only the cell is compared, since that entry's coordinates are uncertain."], "notes_on_the_results": {"notes": ["Relaxed CuAlTe₂: space group I-42d, 8 atoms in the primitive cell, 27.02 Å³ per atom, 5.31 g/cm³", "Neighbours: Cu has 4 Te at 2.57 Å [CuTe₄ tetrahedron]. Al has 4 Te at 2.63 Å [AlTe₄ tetrahedron]. Te has 2 Cu at 2.57 Å and 2 Al at 2.63 Å.", "Formation energy: −0.398 eV per atom, from fcc Cu (space group Fm-3m), fcc Al (space group Fm-3m) and trigonal Te (space group P3_121).", "Magnetism: no moments survive from a start with parallel spins.", "Band gap (r²SCAN+rVV10): 1.70 eV, direct, at Γ.", "Band gap in r²SCAN+rVV10, with spin–orbit coupling: 1.54 eV, against 1.70 eV without it. With it the least direct gap is 1.55 eV.", "In r²SCAN+rVV10 the coupling raises the formation energy by 0.010 eV per atom, to −0.388."]}, "run_times": {"this_calculation": ["r²SCAN+rVV10 single point, 3 runs (8 atoms): from 4 s (32 k-points) to 7 s (200 k-points) on 4 vCPUs (AMD EPYC), summing to 18 s.", "r²SCAN+rVV10 relaxation (8 atoms, 75 k-points, 5 steps): 21 s on 4 vCPUs (AMD EPYC).", "r²SCAN+rVV10 single point with band energies, 2 runs (8 atoms, 75 k-points): 8 s (bands at 30 k-points) and 10 s (bands at 49 k-points) on 4 vCPUs (AMD EPYC).", "r²SCAN+rVV10+SOC single point with band energies (8 atoms, 32 k-points, bands at 9 k-points): 31 s on 4 vCPUs (AMD EPYC).", "r²SCAN+rVV10+SOC single point with band energies (8 atoms, 32 k-points, with a search for the band edges over many further k-points): 13 s on 16 vCPUs (AMD EPYC).", "Together these used 9.3 vCPU-minutes."]}}